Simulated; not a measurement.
{"formula": "Li4MnRhO6", "space_group": "C2", "property": "altermagnetism and spin splitting", "method": {"name": "r²SCAN+U (U = 1.7 eV on Mn)", "program": "dft", "known_error": "Its classing of a given order agreed with a second analysis for all 137 antiferromagnets in our tests, so it is as sure as the calculated order and structure."}, "notes": ["These values belong to the calculated collinear order, which may well not be the real one, and another order would have others.", "In the calculated order, spins are opposed in all of the Mn–Rh pairs at 2.88 Å and in none at 2.92 Å. The real crystal's pattern can be another.", "The remaining notes are on the crystal's structure and ground state.", "r²SCAN+U can choose the wrong magnetic order, or give one to a crystal that really has none."], "caution": "The crystal's structure or ground state is in some doubt; see the notes after the results.", "structure": {"cell": {"a": 5.046, "b": 8.628, "c": 5.046, "beta": 110.08}, "sites": [["Li", "2a", 0, 0, 0], ["Li", "2a", 0, 0.3204, 0], ["Li", "2a", 0, 0.6662, 0], ["Li", "2b", 0, 0.1677, 0.5], ["Mn", "2b", 0, 0.4957, 0.5], ["Rh", "2b", 0, 0.8335, 0.5], ["O", "4c", 0.2264, 0.6579, 0.7297], ["O", "4c", 0.2375, 0.4885, 0.2738], ["O", "4c", 0.2403, 0.343, 0.7326]], "relaxed_in": "r²SCAN+U (U = 1.7 eV on Mn)", "starting_structure": "a calculated one from the Open Quantum Materials Database"}, "values": {"is_altermagnet": false, "largest_spin_moment_within_a_sphere_μB": 2.64}, "ground_state": {"method": "r²SCAN+U", "program": "dft", "energy_above_hull_meV_per_atom": 12, "magnetic_order": "antiferromagnetic"}, "notes_on_the_results": {"notes": ["It isn't an altermagnet, since a translation takes one spin's atoms to the other's, which makes the two spins' bands the same at every k-point. None of the orders that were searched is one.", "The remaining notes are on the crystal's structure and ground state.", "The crystal has moments on Rh, which has no U, and in our tests on such compounds so narrow a gap in r²SCAN+U was typically a seventh of HSE06's.", "The ground state leaves out spin–orbit coupling, which is strong on Rh, and can change or remove the moments, and with them the order and any gap."]}}